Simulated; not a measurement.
{"formula": "Sr6ScAl(BO3)6", "space_group": "R-3", "property": "spin–orbit splittings at the band edges", "method": {"name": "r²SCAN with spin–orbit coupling", "program": "dft", "known_error": "In our tests on 11 semiconductors with no atom heavier than tellurium, r²SCAN's split-off energies were typically 5% under the measured ones (in Carrier and Wei, arXiv:cond-mat/0403409), while its gaps are usually too narrow, and its spin splittings have had only one test against measurement (Sakano et al., arXiv:1205.3005)."}, "notes": ["The bands, and so the gap, were made self-consistent with spin–orbit coupling, with no atom moved.", "The crystal has an inversion, which with time reversal keeps every level twofold, so no band's spins are split.", "Coordinates of k are in the reciprocal axes of the conventional cell.", "The remaining notes are on the crystal's structure and ground state.", "The gap in r²SCAN is typically 20 to 30% too narrow, by our tests."], "structure": {"cell": {"a": 12.04, "c": 9.003}, "sites": [["Sr", "18f", 0.0402, 0.4727, 0.3049], ["Sc", "3a", 0, 0, 0], ["Al", "3b", 0, 0, 0.5], ["B", "18f", 0.0559, 0.1864, 0.2388], ["O", "18f", 0.0105, 0.2641, 0.1915], ["O", "18f", 0.028, 0.8755, 0.1428], ["O", "18f", 0.044, 0.1502, 0.3862]], "relaxed_in": "r²SCAN", "starting_structure": "a calculated one from the Materials Cloud three-dimensional crystals database, as copied in the data set Massive Atomic Diversity"}, "values": {"r²SCAN_gap_without_the_coupling_eV": 5.38, "r²SCAN_gap_with_the_coupling_eV": 5.38, "valence_top_at": "near k = (0.71, −0.58, 0.17)", "conduction_bottom_at": "zone-boundary point k = (0.5, 0, 0.5)", "valence_spin_splitting_meV": 0, "valence_spin_splitting_coefficient_α_eV_Å": 0, "conduction_spin_splitting_meV": 0, "conduction_spin_splitting_coefficient_α_eV_Å": 0}, "ground_state": {"method": "r²SCAN", "program": "dft", "energy_above_hull_meV_per_atom": 0, "magnetic_order": "none"}, "notes_on_the_results": {"notes": ["Without the coupling, the conduction edge at the zone-boundary point k = (0.5, 0, 0.5) has three levels within 219 meV. With it, the second pair of levels there lies 51 meV higher than the first, and the third 220 meV higher. The closest fit to one threefold level has a split-off energy of 21 meV. That doesn't count as a value, since unrelated levels can fit so small an energy by chance.", "Without the coupling, the valence edge isn't a threefold level that lies clear of the other bands, so it gets no split-off energy."]}, "run_times": {"this_property": ["r²SCAN+SOC single point with band energies (32 atoms, 3×3×3 k-mesh, with a search for the band edges): 7.5 min on 16 vCPUs (AMD EPYC)."]}}